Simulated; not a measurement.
{"formula": "InGa7As8", "space_group": "F-43m", "property": "point defect", "of": {"defect": "Fe on Ga's site", "site": ["Ga", "24g", 0.0001, 0.25, 0.25]}, "method": {"name": "r²SCAN supercell at one k-point, searched from several starting structures in PBEsol, corrected for its size, and set against HSE06's band edges", "program": "VASP 6.6.1, with our DFT code for the band edges and the permittivity, and pydefect 0.10.1 for the correction", "known_error": "Twenty-nine levels of Ti to Cu, nearly all in tetrahedral semiconductors, were 0.2 eV from measured ones on average, but both in gaps of over 3.5 eV were 0.8 too high; formation energies were 0.5 eV off for Schottky and Frenkel pairs, nearly all in halides, and a like calculation of neutral oxygen vacancies was 0.8 eV off."}, "notes": ["Where Fe has a partly filled d or f shell, its levels are less sure, since r²SCAN misplaces such a shell."], "caution": "Some of these results are doubtful; see the notes after them.", "values": {"host_band_gap_eV": 1.05, "stable_charges": [0, -1], "transition_levels": [{"charges": "0/-1", "above_valence_band_eV": 0.61, "below_conduction_band_eV": 0.44}], "formation_energy_with_fermi_level_at_valence_band_top_eV": {"+1": 1.3, "0": 0.85, "-1": 1.46, "-2": 2.99}, "formation_energy_with_fermi_level_in_mid_gap_eV": 0.85, "growth_for_these_energies": {"favours_the_defect": "most", "chemical_potentials_from_elements_at_0_K_eV": {"Fe": -0.02, "Ga": -0.71}, "in_equilibrium_with": ["the phases into which the crystal would decompose, in its place", "solid InAs from the Materials Project", "solid FeAs from the Materials Project"]}, "unpaired_electrons": {"0": 5, "-1": 4}, "capture_of_a_carrier": {"charge_before": -1, "captures": "hole", "zero_phonon_line_eV": 0.61, "relaxation_energy_eV": 0.05, "mean_phonon_energy_meV": null, "huang_rhys_factor": null, "classical_barrier_to_nonradiative_capture_eV": null, "emission_peak_if_radiative_eV": 0.56, "emission_width_at_300_K_eV": 0.12}}, "structure": {"cell": {"a": 11.448}, "sites": [["In", "4a", 0, 0, 0], ["Ga", "4b", 0.5, 0.5, 0.5], ["Ga", "24g", 0.0001, 0.25, 0.25], ["As", "16e", 0.1298, 0.1298, 0.1298], ["As", "16e", 0.625, 0.625, 0.625]], "relaxed_in": "r²SCAN", "starting_structure": "an ordered model of a disordered alloy, made by putting other elements into a structure from the Materials Project or the Crystallography Open Database and relaxing it with the learned potential PET-OMat"}, "ground_state": {"method": "r²SCAN", "program": "our DFT code", "energy_above_hull_meV_per_atom": 14, "magnetic_order": "none"}, "notes_on_the_results": {"notes": ["Charges from +1 to −3 were calculated, in a supercell of 64 atoms whose images lie 11.4 Å apart. There, at one mean-value k-point, away from Γ, VASP relaxed 24 defect structures with PBEsol, and then, with r²SCAN, the best at each charge that the defect held. A relaxation stops, often at its first step in the second functional, once it is predicted to gain under 4 meV more in the first or 8 meV in the second, and that gain is counted. One that runs out of steps may have up to 50 meV left. The size correction (after Kumagai and Oba) uses a static permittivity of 14.1. Of two sites it is on the one that is lowest at a charge of −1, by 0.13 eV in PBEsol. Its other charges were started only there, and on another site its levels may differ.", "Aligned by the mean electrostatic potential, HSE06's valence-band top lies 0.16 eV below r²SCAN's, and its conduction-band bottom 0.23 eV above r²SCAN's, whose gap is 0.66 eV with the supercell's settings. Unless it is said below, a deep level stays put while those edges move, so its depth changes by that edge's shift.", "No positive state was found to be stable in the gap (though the crossing (+1/0) lies only 0.46 eV inside the valence band).", "At a charge of −1, with four unpaired electrons and 91% of the atoms' spin on one Fe, it has 4 As at 2.41 to 2.44 Å, where Ga had 4 As at 2.45 to 2.48 Å. At a charge of 0, with five unpaired electrons and 83% of the atoms' spin on one Fe, it has 4 As at 2.42 to 2.45 Å, where Ga had 4 As at 2.45 to 2.48 Å.", "These energies put the crystal 14 meV per atom above its competing phases of other formulas, which is within the functional's error, so it is taken as level with them, which narrows the chemical potentials' range or fixes them.", "At a charge of −1 the defect can capture a hole from the valence-band top, which frees 0.61 eV. The atoms then move, by 0.9 amu^½ Å in mass-weighted distance, and give 0.05 eV to phonons, so the emission peaks at 0.56 eV. They relax too little within the cell for the phonons' energy to be told from noise, but by a classical estimate the band is 0.12 eV wide at half its height at 300 K. As it came, that energy is 25 meV, for a Huang–Rhys factor of 2.1, which is only for information. The two states' parabolas cross 1.5 eV up, which is the classical barrier to capture without light. Any error in HSE06's gap passes into these energies. This isn't the light of a transition within Fe's own d or f shells, which wasn't calculated. With so little relaxation the barrier can't be told from noise either. In our tests in GaN, this method's emission peaks were 0.15 to 0.9 eV too low.", "At a charge of +1, where it isn't stable, the last carriers may be the band's own, which only so small a cell holds near the defect. Only the nearest neighbours are listed, so longer bonds may be left out.", "The remaining notes are on the crystal's structure and ground state.", "At its size, the gap in r²SCAN is typically 20 to 40% too narrow, by our tests, and can be under half the real one."]}, "run_times": {"this_property": ["Our DFT code, r²SCAN single point (16 atoms, 3×3×3 k-mesh): 6 s on 4 vCPUs (AMD EPYC).", "Our DFT code, HSE06 single point (16 atoms, 4×4×4 k-mesh): 68 s on 16 vCPUs (AMD EPYC).", "Our DFT code, r²SCAN single point with band energies (16 atoms, 4×4×4 k-mesh, bands at 4 k-points): 10 s on 4 vCPUs (AMD EPYC).", "Our DFT code, r²SCAN DFPT Γ-point phonons, permittivity and Born charges with their ground state (16 atoms, 5×5×5 k-mesh, 5×5×5 k-mesh for the density and further k-points of its own for the field's response): 1.9 min on 16 vCPUs (AMD EPYC).", "pydefect, finite-size charge corrections, 27 runs: 2 to 3 s each on 4 vCPUs, summing to 70 s.", "Its runs, timed or not, include those on the perfect crystal, and any on an element, but not those behind its hull of competing phases."]}}